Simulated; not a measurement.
{"formula": "C6H10Cl6N4Sn", "space_group": "P2_1/c", "property": "Mössbauer parameters", "of": {"nucleus": "119Sn"}, "method": {"name": "r²SCAN+rVV10", "program": "dft", "known_error": "In our tests its isomer shifts missed 27 measured ones by 0.12 mm/s on average, and its splittings were typically a quarter off, and too large for tin(II)."}, "notes": ["The parameters are for atoms at rest. Velocities are for the γ ray of 23.87 keV. The splitting has the sign of eQVzz, for the excited level's tabulated quadrupole moment Q of −132 mb (Stone, IAEA, INDC(NDS)-0833, 2021).", "The isomer shift is against CaSnO₃ or SnO₂, from the density at the nucleus by a straight line that is fitted to the measured shifts of 27 sites. How well it ranks similar crystals hasn't been tested.", "Spin–orbit coupling is left out, which can move the gradients at and beside Sn. In our tests it moved some heavy elements' by next to nothing, and Bi's in Bi₂Se₃ by over half.", "The remaining notes are on the crystal's structure and ground state.", "In a crystal of molecules, the gap in r²SCAN+rVV10 was typically 35 to 45% narrower than by G₀W₀ in our tests."], "structure": {"cell": {"a": 7.445, "b": 8.025, "c": 12.134, "beta": 98}, "sites": [["Sn", "2a", 0, 0, 0], ["C", "4e", 0.3768, 0.1611, 0.352], ["C", "4e", 0.4152, 0.6119, 0.8645], ["C", "4e", 0.4178, 0.04, 0.6258], ["N", "4e", 0.2914, 0.0158, 0.3514], ["N", "4e", 0.4463, 0.6291, 0.1342], ["H", "4e", 0.1544, 0.0034, 0.3362], ["H", "4e", 0.2838, 0.0933, 0.6118], ["H", "4e", 0.3137, 0.2175, 0.844], ["H", "4e", 0.3479, 0.718, 0.1238], ["H", "4e", 0.3739, 0.7404, 0.867], ["Cl", "4e", 0.0262, 0.699, 0.0213], ["Cl", "4e", 0.0973, 0.526, 0.3137], ["Cl", "4e", 0.3181, 0.0268, 0.0807]], "relaxed_in": "r²SCAN+rVV10", "starting_structure": "a measured one from the Crystallography Open Database"}, "values": {"sites": {"Sn": {"isomer_shift_mm_per_s": 0.67, "quadrupole_splitting_mm_per_s": -0.23, "Vzz_1e21_V_per_m2": 2.8, "asymmetry": 0.28, "Vzz_axis": "towards a neighbouring Cl"}}}, "ground_state": {"method": "r²SCAN+rVV10", "program": "dft", "energy_above_hull_meV_per_atom": 141, "magnetic_order": "none"}, "notes_on_the_results": {"notes": ["By Löwdin's projections, Sn's valence shell holds 1.05 s and 1.77 p electrons, of which the p orbital along the axis of Vzz holds 0.59 electrons, and the two across it 0.59 each on average. These counts move charge from anions to cations, so they compare only between sites with like neighbours, and to about 0.03 electron. In our tests an imbalance of under 0.2 electron followed the gradient poorly. In a few test crystals an s electron was worth about +3.6 mm/s of shift, and a p electron −0.4."]}, "run_times": {"this_property": ["r²SCAN+rVV10 single point with electric field gradients (54 atoms, 60 k-points): 23 s on 16 vCPUs (AMD EPYC).", "r²SCAN+rVV10 single point (54 atoms, 60 k-points): 33 s on 16 vCPUs (AMD EPYC).", "Together these used 15 vCPU-minutes."]}}